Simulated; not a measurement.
{"formula": "ZrNb2Tc3", "space_group": "P4/mmm", "property": "Bader charges", "method": {"name": "r²SCAN, with Bader's analysis of the density", "program": "our DFT code", "known_error": "In our tests on over 100 crystals, our DFT code's and VASP's mean charges of an element differed by 0.01 e in the median, and by about 0.3 e at most, in perchlorates, where our DFT code's match a calculation with all the electrons."}, "notes": ["Sites are numbered by element in the order of the structure's list, and are given only where an element's atoms differ by 0.05 e or more.", "A Bader charge is not an oxidation state: in a salt it's usually smaller, and in an alloy it also counts how the atoms share the space.", "Our own script averages the atoms' charges, and gives any maximum of the density on a bond between two like atoms of a non-metal or metalloid to those atoms.", "Electrons between the atoms, as in an electride, count as an atom's unless the density has a maximum there."], "structure": {"cell": {"a": 3.201, "c": 9.666}, "sites": [["Zr", "1a", 0, 0, 0], ["Nb", "2g", 0, 0, 0.3348], ["Tc", "1d", 0.5, 0.5, 0.5], ["Tc", "2h", 0.5, 0.5, 0.1766]], "relaxed_in": "r²SCAN", "starting_structure": "a calculated one from the Open Quantum Materials Database"}, "values": {"mean_charges_e": {"Zr": 1.36, "Nb": 1.0, "Tc": -1.12}, "charges_of_unlike_sites_e": {"Tc1": -0.97, "Tc2": -1.19}, "mean_basin_volumes_Å3": {"Zr": 13.3, "Nb": 13.7, "Tc": 19.5}}, "ground_state": {"method": "r²SCAN", "program": "our DFT code", "energy_above_hull_meV_per_atom": 0, "magnetic_order": "none"}, "run_times": {"this_property": ["Our DFT code, r²SCAN single point with Bader charges (6 atoms, 864 k-points): 21 s on 4 vCPUs (Intel Xeon)."]}}